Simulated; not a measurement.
{"formula": "Ca5GaAl2", "space_group": "I4/mcm", "property": "electric field gradients and quadrupole couplings", "method": {"name": "r²SCAN", "program": "dft", "known_error": "These runs use the DFT code's usual PAW data, as the ground state did."}, "notes": ["The gradients are for atoms at rest. Vzz is the tensor's principal value of largest size. A coupling is the size of eQVzz/h, for the isotope's tabulated quadrupole moment Q (Stone, IAEA, INDC(NDS)-0833, 2021). A site's number counts its element's sites in the structure's order.", "The gradients are those of the magnetic state, whose order, uneven filling of the orbitals or slight distortion can give a site a gradient or an asymmetry that the structure's symmetry forbids. Where it makes a site's atoms differ, the largest is given. An NQR line leaves out the hyperfine field of that order, which would split it."], "caution": "Some of these results are doubtful; see the notes after them.", "structure": {"cell": {"a": 8.07, "c": 14.97}, "sites": [["Ca", "4c", 0, 0, 0], ["Ca", "16l", 0.1768, 0.6768, 0.1461], ["Ga", "4a", 0, 0, 0.25], ["Al", "8h", 0.3889, 0.8889, 0]], "relaxed_in": "r²SCAN", "starting_structure": "a calculated one from the Alexandria database"}, "values": {"sites": {"Ca1": {"Vzz_1e21_V_per_m2": 1.69, "asymmetry": 0.0, "isotope": "43Ca", "quadrupole_coupling_size_MHz": 1.67, "highest_NQR_line_MHz": 0.358}, "Ca2": {"Vzz_1e21_V_per_m2": 1.17, "asymmetry": 0.32, "isotope": "43Ca", "quadrupole_coupling_size_MHz": 1.16, "highest_NQR_line_MHz": 0.245}, "Ga": {"Vzz_1e21_V_per_m2": 2.26, "asymmetry": 0.0, "isotope": "69Ga", "quadrupole_coupling_size_MHz": 9.36, "highest_NQR_line_MHz": 4.68}, "Al": {"Vzz_1e21_V_per_m2": -2.6, "asymmetry": 0.11, "Vzz_axis": "at right angles to c (towards a neighbouring Al)", "isotope": "27Al", "quadrupole_coupling_size_MHz": 9.22, "highest_NQR_line_MHz": 2.76}}}, "ground_state": {"method": "r²SCAN", "program": "dft", "energy_above_hull_meV_per_atom": 46, "magnetic_order": "ferromagnetic", "kind_of_order_is_decided_in_this_method": false}, "notes_on_the_results": {"notes": ["Among the atoms of Al, Vzz lies along 2 different directions.", "By Löwdin's projections in the DFT code, Al's p orbital along the axis of Vzz holds 0.93 electrons, and the two across it 0.90 each on average. These counts move charge from anions to cations, so they compare only between sites with like neighbours, and to about 0.03 electron. In our tests an imbalance of under 0.2 electron followed the gradient poorly.", "At Ca1, Ca2 and Ga, a coarser mesh of k-points may change the gradient by up to a quarter, or by 0.04 × 10²¹ V/m² where it is small.", "The remaining notes are on the crystal's structure and ground state.", "The magnetic order is undecided, since no order with opposed spins was tried. DFT often gives a metal weak moments that the real one lacks, so this one's may not be real."]}, "run_times": {"this_property": ["r²SCAN single point with electric field gradients (16 atoms, 432 k-points, spin-polarised): 2.9 min on 4 vCPUs (Intel Xeon).", "r²SCAN single point with electric field gradients on a coarser k-mesh as a check (16 atoms, 200 k-points, spin-polarised): 2.4 min on 4 vCPUs (Intel Xeon).", "r²SCAN single point, 2 runs (16 atoms, 200 k-points, spin-polarised): 54 to 57 s each on 16 vCPUs (AMD EPYC).", "Together these used 51 vCPU-minutes."]}}